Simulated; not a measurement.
{"material": "amorphous Sb₉As₇Se₈₄", "nominal_atomic_percent": {"As": 7.0, "Sb": 9.0, "Se": 84.0}, "how_its_cells_were_made": "A learned potential (a NEP) cooled 6 melts of about 100 atoms (starting temperature 1200 K) at 0.7 K/ps, under 0.3 GPa, and another, PET-MAD, annealed them. VASP, in r²SCAN+rVV10 without spin, then relaxed each glass's atoms and volume at 0 K. The melts were cooled under a load, which was chosen to bring six trial glasses near their measured densities. So fast a quench leaves more disorder than a real glass has, and the composition may really crystallise or unmix.", "cell": "Number 1 of 6. One cell's values scatter about the glass's.", "atoms_in_the_cell": {"As": 7, "Sb": 9, "Se": 84}, "structure": {"method": "A learned potential's quench, last relaxed in r²SCAN+rVV10 by our DFT code.", "cubic_cell_side_angstrom": 14.616, "positions_angstrom": {"As": [[11.41, 11.82, 1.35], [13.37, 10.11, 10.91], [8.41, 4.56, 7.34], [8.76, 13.85, 11.15], [1.31, 3.79, 10.78], [6.37, 11.23, 3.16], [6.03, 11.86, 14.45]], "Sb": [[14.41, 0.27, 10.02], [3.38, 3.94, 14.21], [10.84, 7.07, 8.68], [6.19, 5.1, 10.22], [9.78, 1.34, 1.08], [11.78, 12.65, 4.72], [2.4, 1.07, 1.68], [8.5, 10.42, 7.64], [11.31, 12.47, 8.7]], "Se": [[12.55, 6.73, 10.58], [3.02, 9.08, 1.46], [2.29, 10.48, 6.88], [14.43, 3.59, 13.99], [9.94, 10.55, 9.88], [0.65, 8.91, 6.3], [11.3, 1.3, 3.23], [8.09, 2.17, 7.78], [1.03, 5.34, 8.94], [6.21, 5.5, 7.58], [2.38, 7.06, 9.87], [8.44, 10.8, 4.28], [4.95, 9.75, 4.47], [11.94, 4.87, 2.69], [7.83, 1.54, 2.78], [11.1, 6.88, 1.81], [10.79, 4.17, 13.28], [13.82, 8.3, 9.37], [9.94, 1.61, 6.4], [3.94, 13.91, 7.1], [6.96, 13.51, 9.53], [5.64, 1.91, 11.69], [13.54, 1.39, 2.51], [5.86, 11.06, 12.11], [13.63, 13.68, 14.28], [9.52, 3.9, 0.64], [8.15, 6.85, 13.09], [9.49, 7.45, 3.4], [11.26, 1.0, 12.29], [3.58, 13.3, 1.88], [5.27, 2.24, 5.24], [1.78, 0.91, 13.7], [2.5, 1.99, 9.64], [6.32, 9.85, 1.11], [6.03, 8.58, 6.19], [8.39, 3.54, 3.96], [2.33, 4.08, 6.27], [9.27, 13.03, 4.03], [3.1, 13.7, 13.01], [0.94, 8.17, 13.03], [13.76, 2.73, 10.56], [12.79, 5.29, 13.68], [3.86, 5.86, 11.22], [0.93, 10.28, 11.98], [14.2, 8.17, 0.3], [6.0, 9.8, 8.22], [1.13, 4.19, 1.24], [13.28, 0.28, 7.57], [7.44, 14.53, 13.06], [14.28, 13.84, 2.0], [7.53, 6.78, 2.28], [11.46, 10.91, 6.58], [0.81, 9.4, 1.99], [4.61, 2.37, 1.25], [12.69, 7.16, 5.36], [3.31, 6.22, 6.14], [9.69, 1.4, 10.56], [5.15, 8.85, 11.99], [4.63, 6.17, 0.23], [5.04, 14.56, 5.08], [3.76, 6.95, 2.26], [1.85, 0.2, 6.9], [12.01, 2.25, 7.29], [0.72, 13.33, 5.23], [13.86, 11.76, 9.25], [13.11, 11.39, 14.34], [12.25, 10.58, 3.24], [9.4, 5.03, 9.51], [10.18, 7.97, 12.72], [2.48, 12.22, 0.09], [1.87, 7.51, 4.82], [12.44, 13.78, 11.39], [13.79, 5.79, 3.85], [7.08, 7.7, 11.15], [12.09, 5.54, 7.01], [9.58, 10.19, 13.2], [3.3, 3.18, 4.3], [2.36, 11.77, 4.88], [6.69, 5.11, 3.72], [4.82, 2.56, 9.55], [8.28, 12.82, 14.51], [9.72, 10.14, 0.93], [8.15, 13.06, 7.56], [6.04, 3.85, 12.96]]}}, "density": {"method": "The volume that VASP's r²SCAN+rVV10 gave after the learned potential's quench.", "known_error": "It was about 4% under the measured density in 32 chalcogenide glasses and films.", "g_per_cm3": 4.39}, "thermal_conductivity": {"method": "Calculated by the harmonic theory of Allen and Feldman, in r²SCAN+rVV10 without spin, by our plane-wave PAW DFT code. That relaxed the cell's atoms again at its volume, to 0.003 eV/Å, and found its force constants by perturbation theory, at 300 eV and Γ. They were interpolated to 4×4×4 wavevectors, with the long-ranged forces of the Born charges. A mode's diffusivity sums its couplings to the others by the heat flux, and we gave that sum's delta function a Gaussian's standard deviation of 0.34 meV, which is four spacings of the lower half of the modes. The modes have Bose–Einstein statistics, and the structure is frozen at every temperature. Anharmonicity, the long free paths of sound waves, any electrons' heat and a film's interfaces are left out.", "known_error": "It usually reads low, and it failed its check on changes. For about 35 chalcogenide glasses and films at room temperature, it gave a median of about 0.75 of the measured value, and 0.6 to 1.15 for eight in ten. Most bulk selenides read about 0.7, as did Ge₂Sb₂Te₅, the best-measured film, while one laboratory's films and two Te-rich glasses mostly read high. It followed the changes among bulk Ge–Ga–Se glasses, but among like tellurides it did worse than assuming none. Other temperatures are unchecked, and many such glasses soften or crystallise below 600 K.", "cautions": ["Some of these results are doubtful; see the notes after them."], "at_300_k_w_per_m_k": 0.131, "along_x_y_and_z_at_300_k_w_per_m_k": [0.13, 0.135, 0.128], "by_temperature_w_per_m_k": {"100 K": 0.122, "150 K": 0.127, "200 K": 0.129, "250 K": 0.131, "300 K": 0.131, "400 K": 0.132, "500 K": 0.132, "600 K": 0.132}, "notes_on_the_results": {"cautions": ["In this cell, some interpolated modes away from Γ are imaginary, and are left out."]}}, "run_times": ["r²SCAN+rVV10 relaxation, perturbation theory with a field and Allen–Feldman sums in our DFT code (100 atoms): 1,156 s on 16 vCPUs (AMD EPYC)."]}